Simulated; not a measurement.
{"formula": "CeSc2I6", "space_group": "C2/m", "property": "orbital make-up of the electronic states", "method": {"name": "r²SCAN+rVV10, with Löwdin's projections of the states", "program": "our DFT code", "known_error": "In our tests on 61 crystals, our DFT code and VASP agreed within 0.05 eV on a centre and 1 point on a share nine times in ten, but another choice of orbitals often changes a share by 10 to 60% of itself, and typically moves a centre by 0.1 eV, or by 0.3 for an early metal's d and 0.7 for a metal's p."}, "notes": ["Our DFT code projects the states on free atoms' orbitals, made orthogonal by Löwdin's method, and our own script averages over energy, so counts and shares are approximate.", "A shell's centre is the mean energy of the middle 80% of its filled states, over all its element's atoms, and its marks are the means around their 10% and 90% points. Its count includes its share of the bonds, so a formally empty shell has one too.", "The shares of the highest filled and the lowest empty state are means over any states that are degenerate with them. Those within 0.3 eV can differ, since a flatter band nearby can outweigh that state.", "The rest of the states lies in shells that aren't named, such as most elements' outer s, or in no orbital, as between the atoms. Most metals' empty p shells aren't projected on, so their neighbours' counts and shares take in part of that weight.", "The d shells of Ce and Sc are wide enough to take in part of the neighbours' states, so their weight in the filled states can be too high.", "These states are calculated without spin–orbit coupling, which would split Ce 4f and I 5p.", "The remaining notes are on the crystal's structure and ground state.", "r²SCAN leaves the 4f electron of trivalent Ce at the Fermi level, which can make an insulator a metal. A partly filled 4f shell has several states in r²SCAN, and a calculation can end in one that is up to 0.1 eV per atom above the lowest.", "Beside the open 4f shell of trivalent Ce, Eu or Yb, the gap in r²SCAN+rVV10 usually opens at the 4f levels, and was 4 to 8 times too narrow in our tests on five oxides.", "r²SCAN+rVV10 can choose the wrong magnetic order, or give one to a crystal that really has none."], "caution": "The crystal's structure or ground state is in some doubt; see the notes after the results.", "values": {"filled_shells": {"Ce 5d": {"electrons_per_atom": 2.1, "centre_eV": null, "lower_mark_eV": null, "upper_mark_eV": -0.2}, "Ce 4f": {"electrons_per_atom": 1.3, "centre_eV": -0.18, "lower_mark_eV": -1.5, "upper_mark_eV": -0.1}, "Sc 3d": {"electrons_per_atom": 1.8, "centre_eV": -2.55, "lower_mark_eV": null, "upper_mark_eV": -0.1}, "I 5p": {"electrons_per_atom": 5.3, "centre_eV": -4.18, "lower_mark_eV": -5.5, "upper_mark_eV": -3.1}}, "shares_within_0.3_eV_of_the_valence_band_top_percent": {"Ce 4f": 43, "Sc 3d": 37, "Ce 5d": 10, "I 5p": 5, "the rest": 5}, "shares_within_0.3_eV_of_the_conduction_band_bottom_percent": {"Sc 3d": 42, "Ce 4f": 34, "Ce 5d": 16, "I 5p": 4, "the rest": 4}, "shares_of_the_highest_filled_state_percent": {"Sc 3d": 59, "Ce 5d": 21, "I 5p": 14, "the rest": 6}, "shares_of_the_lowest_empty_state_percent": {"Sc 3d": 36, "Ce 5d": 28, "Ce 4f": 26, "I 5p": 5, "the rest": 5}}, "structure": {"cell": {"a": 15.108, "b": 4.085, "c": 11.893, "beta": 119.02}, "sites": [["Ce", "2a", 0, 0, 0], ["Sc", "4i", 0.3484, 0, 0.6926], ["I", "4i", -0.002, 0, 0.2689], ["I", "4i", 0.3163, 0, 0.4165], ["I", "4i", 0.3147, 0, 0.9131]], "relaxed_in": "r²SCAN+rVV10", "starting_structure": "a calculated one from the Alexandria database"}, "ground_state": {"method": "r²SCAN+rVV10", "program": "our DFT code", "energy_above_hull_meV_per_atom": 35, "magnetic_order": "antiferromagnetic"}, "notes_on_the_results": {"notes": ["Part of Ce 5d lies far down, among the s bands, which pull its lower mark down to −9.7 eV, and can pull its centre too, which comes out at −3.06 eV, so neither is given as a value.", "Part of Sc 3d lies far down, among the s bands, which pull its lower mark down to −7.4 eV, so that isn't given as a value.", "Energies are from the valence-band top, and states are counted down to −12 eV, or −17 for Ce 5d, Sc 3d and I 5p. A shell may have gaps between its marks, so its centre is a mean and needn't be a level. Weight in a distant band can pull a mark far out, and the centre too.", "The remaining notes are on the crystal's structure and ground state.", "The ground state's band edges weren't searched for again with spin–orbit coupling, so its gap with that may be too wide."]}, "run_times": {"this_property": ["Our DFT code, r²SCAN+rVV10 single point with density of states (18 atoms, 63 k-points, 350-point k-mesh for the density of states, spin-polarised): 8.5 min on 16 vCPUs (Intel Xeon)."]}}